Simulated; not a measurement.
{"formula": "Y3Mg2TiS8", "space_group": "R-3m", "property": "magnetic ground state among collinear orders", "method": {"name": "r²SCAN", "program": "dft", "known_error": "On insulators without a U in our tests, it told rightly whether a magnet has a net moment or is an antiferromagnet in 124 of 135, missed measured ordered moments by 0.4 μB on average, and gave an order to 9 of 22 that really have none. Its competing phases and elements may have used one too. Put on one zero, their energies agreed within 0.13 meV per atom in nine of ten, but about one magnetic run in fifty ended in another state."}, "notes": ["The moments are spins alone, and a site's is that within a sphere whose radius is about 0.4 of its atom's shortest bond."], "caution": "Some of these results are doubtful; see the notes after them.", "values": {"magnetic_order": "ferromagnetic", "kind_of_order_is_decided_in_this_method": false, "net_moment_μB_per_formula_unit": 1.0, "magnetisation_T": 0.035, "site_moments_μB": {"Ti": 0.81}, "list_of_orders": [{"order": "spins opposed in 1/3 of the Ti–Ti pairs at 7.69 Å", "energy_meV_per_magnetic_atom": -0.1}, {"order": "parallel spins", "energy_meV_per_magnetic_atom": 0}, {"order": "spins opposed in 2/3 of the Ti–Ti pairs at 7.69 Å", "energy_meV_per_magnetic_atom": 0.8}, {"order": "spins opposed in all of the Ti–Ti pairs at 7.69 Å", "energy_meV_per_magnetic_atom": 2.4}]}, "structure": {"cell": {"a": 7.798, "c": 18.72}, "sites": [["Y", "9d", 0.5, 0, 0.5], ["Mg", "6c", 0, 0, 0.3752], ["Ti", "3a", 0, 0, 0], ["S", "6c", 0, 0, 0.2456], ["S", "18h", 0.1555, 0.8445, 0.0785]], "relaxed_in": "r²SCAN", "starting_structure": "a calculated one from the Materials Project"}, "ground_state": {"method": "r²SCAN", "program": "dft", "energy_above_hull_meV_per_atom": 47}, "notes_on_the_results": {"notes": ["By their coarse meshes of k-points, the list's energies can be several meV off.", "The magnetic order is undecided, since the lowest states are too close to rank with confidence. One of them has opposed spins and no net moment, and the values are for another.", "No state is clearly lower than this one, of those found from five collinear starts. The list's distances and energies, per Ti, are from rougher runs with fewer k-points, on the structure relaxed from parallel spins. With the full k-points, and relaxed only where that promised a gain, the best other state lies 0.1 meV per Ti lower. That is so slight that parallel spins are shown by convention. The gap depends on the order: in r²SCAN and on the same k-points, another state, with opposed spins and no net moment, has a gap that is 0.11 eV wider. The list leaves out the state without moments, which lies at +411.", "Without a U, the gap in r²SCAN of a compound with moments on an open d shell can be several times too narrow."]}}